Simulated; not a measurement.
{"title": "Selective deposition: TiCl₄ [titanium tetrachloride] on a layer of the inhibitor BuSH [butanethiol] on amorphous TiO₂ with 4.1 OH per nm²", "layer": {"each_molecule_binds_by": "BuSH + OH* → C₄H₉S* + H₂O", "molecules_in_the_full_cell": 4, "molecules_per_nm2": 2.7, "note": "The layer is taken as given here, whether or not it would form and last at a process's temperature."}, "notation": "A star marks what is bound to the surface, and an inhibitor's group is written as its formula in square brackets.", "series": [{"series": "Selective deposition: TiCl₄ [titanium tetrachloride] on a layer of BuSH [butanethiol] on each surface", "what_changes": "the surface"}, {"series": "Selective deposition: each precursor on a layer of BuSH [butanethiol] on amorphous TiO₂ with 4.1 OH per nm²", "what_changes": "the precursor"}, {"series": "Selective deposition: TiCl₄ [titanium tetrachloride] on a layer of each inhibitor on amorphous TiO₂ with 4.1 OH per nm²", "what_changes": "the inhibitor"}], "method": {"slab": "The slab is a free film of fixed area, which a learned potential quenched from the melt and r²SCAN+rVV10 relaxed. Its lower part is held, and its back is bare. r²SCAN+rVV10 chose the places of three split water molecules on top, and found none of the potential's annealed forms lower. Learned potentials proposed the layer's packing. For this record DFT relaxed all but the 47 held atoms of the slab's 165 (Ti₃₆C₁₆H₃₈S₄O₇₁), in a periodic cell of 13.00 by 13.00 Å at 120° (1.46 nm²) that is 30 Å high. Those atoms and that height are the full layer's.", "dft": "Plane-wave PAW DFT, with a cutoff of 540 eV (around which the plane waves fade out), the Γ point alone, Gaussian smearing of 0.01 eV and a dipole correction. Each gas is one molecule in a box, at the same cutoff. Structures were converged on r²SCAN+rVV10's own forces, to 0.05 eV/Å, or at worst 0.1, unless a doubt says otherwise, by our optimiser, in which a learned potential only chooses the next point. Each energy is then a single point with a search for lower electronic states, magnetic ones included. The values in HSE06-D3(BJ), optB88-vdW, rev-vdW-DF2 and ωB97M-V are such single points on r²SCAN+rVV10's structures, and not those methods' own minima or saddles.", "search": "The structures were proposed by the potential PET-MAD (PET-MAD-S 1.6, learned from r²SCAN without spin), with D3(BJ) added. For binding, the whole precursor was dropped on the layer from up to 32 starts, and the lowest were briefly annealed with the layer. A reaction's own start counts as bound too, unless the potential's way in to it has a hump that would hinder it. A lower start behind such a hump is noted, or listed as a reaction if it binds by over 1.8 eV. Each search's energies count from the lowest, in DFT, of a few forms of the layer alone, among them any lower one that it had itself made. These reactions were searched, unless a note says otherwise: the sort that is fastest on the clean face and up to two others, at the roomiest places that the layer leaves, and the likeliest of a few sorts of attack on the inhibitor. For each, the precursor was lowered into the layer from up to 32 starts, held with its bonds half made, and annealed. The lowest structures were climbed to saddles, or scanned along those bonds. Where the top was low, the precursor was also drawn back out by stages, to look for a higher point on its way in. DFT then converged the best path's top and its products, but didn't follow the path between them. A saddle has a negative curvature in DFT along the reacting bonds, and may have soft unstable motions besides. Where none was reached, the top is a structure that springs held, without the springs' energy, which can lie above or below the true saddle. Where the way in has a top too, the values are for the one whose free energy at 500 K is estimated to be higher, and each rate takes whichever is higher by its own method and temperature. A second learned potential also annealed some of the best structures, and its structure is used where DFT found that clearly lower. A lower pose or path, or another reaction altogether, may exist.", "states": "All of these are r²SCAN+rVV10's, unless a key names another method. An atom's number is its place in the cell, and a bonded neighbour is any atom within about 1.3 times the sum of the covalent radii, which at a saddle can be a mere contact. Energies count from the surface before the step, with any arriving gas far away. A slab's gap and edges are those of the whole thin slab at its k-points, surface states and underside included, so they aren't the material's own. The dipole is the whole cell's, and is positive where its positive end is on top. The room above a site is the mean distance to the inhibitors' nearest heavy atom from points 1.5, 3 and 4.5 Å above it, each counted up to 6 Å. Positions are those of the precursor and the atoms that hold it, with the vacuum along +z.", "rates": "Rates are by transition-state theory, from each named method's energies on r²SCAN+rVV10's structures, with a value for each temperature. The spread is the range of the methods' logarithms. rev-vdW-DF2 and optB88-vdW are close kin, so their agreement shows little. Gases are ideal, with their translation, rigid rotation, symmetry number and spin. Calculated vibrations are r²SCAN+rVV10's harmonic ones, of the whole molecule and of the surface's light atoms that it engages. A small imaginary one counts as real, and any under 50 cm⁻¹ is raised to that. Vibrations from the clean face are r²SCAN+rVV10's harmonic ones for the same sort of state without the inhibitor, so they leave out any entropy that crowding takes. Estimated vibrations come from a rule of ours, which turns a gas's rigid motions into soft vibrations and is fitted to calculated ones, so their prefactors are only typical ones. On 919 calculated states, most of them outside that fit, it misses the free energy's thermal part by 12% on average (about 13-fold in a rate at 280 °C), and by far more with bulky ligands, so it's shifted to match a like calculated state where there is one. Every site is taken to cover 0.2 nm², to match the calculated one, to ignore its neighbours and to trap each molecule that strikes it while it's empty. Desorption follows from that by detailed balance. “At once” marks a constant over kT/h, about 10¹³ s⁻¹, where this theory fails and no spread is given. A reaction's rate is how fast an unreacted site is converted for good, if that were its only reaction. A product can fall back until its by-product leaves, or until a further step uses it up, which is assumed to take a second. Only the time that a site spends unreacted is counted, so a rate can exceed that step's. The rate includes the wait for a molecule, so it can't exceed the collisions, and methods that all reach that limit may still differ on the barrier. Tunnelling, other conformers and a weakly bound molecule's free gliding are left out, so the spread isn't the whole error. These are single steps on an ideal face, and not rates of growth."}, "known_errors": ["This method's transition states missed our check against measurements: r²SCAN+rVV10 put 18 of 19, mostly of small molecules on silicon and metals, lower against the gas than experiments do, and was off by 0.38 eV on average (76% of their mean size, or 3.7 decades in a rate at 250 °C), and rev-vdW-DF2 by 0.30 eV (59%). A second check judged r²SCAN+rVV10's mean errors by pass marks that we fixed beforehand. Its measurements are mostly of small molecules, and its desorptions mostly of weakly bound ones, near 200 K. The 55 free-energy barriers to desorption from metals were 22% off, mostly too high, which passes, but is no better than guessing one value for all (rev-vdW-DF2 was 30% off, mostly too low, and misses). Without Au and Ag r²SCAN+rVV10's error is 32%, which would miss. The 31 on bare oxides and graphite were 18% off, which passes (rev-vdW-DF2 was 29% off, and misses). The 20 prefactors of desorption were 1.5 decades off, mostly too high, which only just passes, but is no better than guessing one value for all. The 16 free-energy barriers to a first reaction on metals were 26% off, mostly too low, which misses (rev-vdW-DF2 was 26% off, mostly too low, and misses). The 14 free-energy barriers to a layer's decomposition on metals were 51% off, mostly too high, which misses, and is no better than guessing one value for all (rev-vdW-DF2 was 50% off, and misses). The worst was four times too high, in a perfect layer that left its fragments no free site, and 3 more layers gave no value. The 10 chances that a precursor reacts at a collision were 4.2 decades off, too high in 8, which misses, and is no better than guessing one value for all (rev-vdW-DF2 was 4.0 decades off, too high in 8, and misses). About half of those references are our estimates from the dose that saturates a face, whereas the calculation is for its best site. The 12 chances that H₂ or CH₄ reacts at a collision with a metal were 1.6 decades off, too high in 12, which passes (rev-vdW-DF2 was 1.0 decades off, too high in 10, and passes). The 43 full layers' densities were 27% off, which misses. On metals the outcome was right for 42 of 43 molecules that react on heating, and 18 of 27 that leave whole, which misses. Another 5 of its slowest cases hadn't ended. No rate was checked for a precursor of Mo, Ru or Hf, on a native oxide, or for any precursor on a layer.", "The layer is one packing in a small periodic cell, on an ideal slab, and a missing molecule repeats in every cell. A real layer has a range of gaps, and boundaries and dirt, and can spread aside to make room. A co-reactant can also change it, as by hydrolysing a silane's remaining ligands. So these numbers don't say whether a real film grows. No barrier in a layer has been checked against a measurement.", "Forty cases on layers were searched again, from another seed and with twice the effort. In r²SCAN+rVV10, 76 bound states moved by 0.06 eV on average (5% of the binding), and three were lower by 0.2 to 0.9 eV. 126 reactions' tops moved by 0.15 eV (13% of their mean distance from the gas's level): 12 were lower by 0.2 to 1.3 eV, and 14 higher by 0.2 to 1.0. So the fastest rate at 250 °C moved over a hundredfold on 17 of 75 faces. Both searches share their potentials and their rules for sites, and can miss the same path.", "Outside the rates, energies are electronic ones, extrapolated to no smearing, with no zero-point, thermal or entropy terms and no spin–orbit coupling. They hold for this slab and coverage, and the slab's size wasn't varied for this case.", "These are calculated steps on ideal slabs, and no forecast of whether or where a film grows, even where the methods agree. A rule that we built on such steps called 22 of 50 published cases of selective deposition rightly (44%), where always saying “no selectivity” gets 25."], "on_the_full_layer": {"the_layer_alone": {"room_above_the_roomiest_site_Å": 2.9, "gap_eV": {"r²SCAN+rVV10": 1.56, "HSE06-D3(BJ)": 2.43}, "band_edges_from_the_vacuum_eV": {"r²SCAN+rVV10": {"highest_filled": -5.82, "lowest_empty": -4.26}, "HSE06-D3(BJ)": {"highest_filled": -6.28, "lowest_empty": -3.86}}, "dipole_e_Å": 0.56}, "binding": {"value": {"quantity": "adsorption energy of the whole precursor, which is negative where it binds", "eV": {"r²SCAN+rVV10": -1.59, "HSE06-D3(BJ)": -1.85, "optB88-vdW": -1.5, "rev-vdW-DF2": -1.31, "ωB97M-V": -1.7}, "agreement": "The slab's 5 methods with dispersion agree on the sign, and span 0.54 eV, or 34% of r²SCAN+rVV10's value."}, "held_by": "bonding of its Ti to the face's O, bonding of its Cl to the face's Ti and bonding of its Ti to an inhibitor's S", "shortest_distances_Å": {"its Ti to an inhibitor's S": 2.63, "its Cl to the face's Ti": 2.52, "its Ti to the face's O": 2.07}, "height_of_its_Ti_above_the_undisturbed_layer's_highest_heavy_atom_Å": -2.9, "bader_charge_of_the_bound_molecule_e": -0.16}, "reactions": [{"sort": "exchange of its Cl with the face's O–H", "equation": "O–H* + TiCl₄ → O–TiCl₃* + HCl"}, {"sort": "an attack at the S that anchors the inhibitor, with a ligand going to the face's Ti", "equation": "[C₄H₉S]* + TiCl₄ → Cl* + [C₄H₉S]TiCl₃"}], "not_searched": ["The clean face's reaction TiCl₄ → TiCl₃* + Cl* wasn't searched here."], "rates": {"celsius": [150, 250, 350], "gas_pressure_Pa": 10, "log10_collisions_with_a_site_per_second": [4.3, 4.2, 4.2], "the_whole_molecule": {"vibrations": "estimated", "entropy_of_adsorption_J_per_mol_K_at_250_C_and_1_bar": -175, "desorption": {"log10_prefactor_per_second_at_250_C": 17.1, "arrhenius_activation_energy_eV_at_250_C": {"r²SCAN+rVV10": 1.6, "rev-vdW-DF2": 1.32, "optB88-vdW": 1.51, "HSE06-D3(BJ)": 1.86, "ωB97M-V": 1.71}, "log10_rate_constant_per_second": {"r²SCAN+rVV10": [-1.9, 1.7, 4.2], "rev-vdW-DF2": [1.4, 4.5, 6.5], "optB88-vdW": [-0.9, 2.6, 4.9], "HSE06-D3(BJ)": [-5.0, -0.8, 2.1], "ωB97M-V": [-3.3, 0.6, 3.3], "spread": [6.4, 5.3, 4.4]}}, "log10_share_of_sites_taken_if_it_did_not_react": {"r²SCAN+rVV10": [0.0, 0.0, -0.3], "rev-vdW-DF2": [0.0, -0.4, -2.3], "optB88-vdW": [0.0, 0.0, -0.8], "HSE06-D3(BJ)": [0.0, 0.0, 0.0], "ωB97M-V": [0.0, 0.0, -0.1], "spread": [0.0, 0.4, 2.3]}}, "reactions": [{"equation": "O–H* + TiCl₄ → O–TiCl₃* + HCl"}, {"equation": "[C₄H₉S]* + TiCl₄ → Cl* + [C₄H₉S]TiCl₃, where the inhibitor's group is in square brackets", "note": "Its energy rises all the way to its products, with no transition state.", "vibrations": "estimated", "log10_rate_per_site_per_second_if_it_were_the_only_reaction": {"r²SCAN+rVV10": [-2.8, 1.4, 3.8], "rev-vdW-DF2": [0.6, 3.7, 4.0], "optB88-vdW": [-3.6, 0.6, 2.8], "HSE06-D3(BJ)": [-6.5, -2.2, 1.3], "ωB97M-V": [-5.3, -0.5, 2.6], "spread": [7.1, 5.9, 2.7]}}]}}, "on_the_layer_with_one_molecule_missing": {"the_layer_alone": {"room_above_the_roomiest_site_Å": 4.7, "gap_eV": {"r²SCAN+rVV10": 1.57, "HSE06-D3(BJ)": 2.43}, "band_edges_from_the_vacuum_eV": {"r²SCAN+rVV10": {"highest_filled": -5.98, "lowest_empty": -4.42}, "HSE06-D3(BJ)": {"highest_filled": -6.45, "lowest_empty": -4.01}}, "dipole_e_Å": 0.43}, "binding": {"origin": "It was proposed on the full layer, and DFT began from that layer's structures less the missing molecule, since the search here had found nothing as low.", "value": {"quantity": "adsorption energy of the whole precursor, which is negative where it binds", "eV": {"r²SCAN+rVV10": -1.53, "HSE06-D3(BJ)": -1.77, "optB88-vdW": -1.44, "rev-vdW-DF2": -1.26}, "agreement": "The slab's 4 methods with dispersion agree on the sign, and span 0.51 eV, or 33% of r²SCAN+rVV10's value."}, "held_by": "bonding of its Ti to the face's O, bonding of its Cl to the face's Ti and bonding of its Ti to an inhibitor's S", "shortest_distances_Å": {"its Ti to an inhibitor's S": 2.63, "its Cl to the face's Ti": 2.5, "its Ti to the face's O": 2.08}, "height_of_its_Ti_above_the_undisturbed_layer's_highest_heavy_atom_Å": -1.5, "bader_charge_of_the_bound_molecule_e": -0.15}, "reactions": [{"sort": "exchange of its Cl with the face's O–H", "equation": "O–H* + TiCl₄ → O–TiCl₃* + HCl", "outcome": "It was proposed on the full layer, and DFT began from that layer's structures less the missing molecule, since the search here had found nothing as low. DFT converged a saddle.", "doubts": ["Its way in between the inhibitors wasn't followed all the way from the gas, and may have a higher point.", "Some of these results are doubtful; see the notes after them."], "values": [{"quantity": "energy of the saddle, from the layer and the gas apart", "eV": {"r²SCAN+rVV10": -0.62, "HSE06-D3(BJ)": -0.84, "optB88-vdW": -0.65, "rev-vdW-DF2": -0.46}, "agreement": "The slab's 4 methods with dispersion agree on the sign, and span 0.38 eV, or 61% of r²SCAN+rVV10's value."}, {"quantity": "barrier, from the bound precursor to the saddle", "eV": {"r²SCAN+rVV10": 0.91, "HSE06-D3(BJ)": 0.93, "optB88-vdW": 0.8, "rev-vdW-DF2": 0.79}, "agreement": "The slab's 4 methods with dispersion span 0.14 eV, or 15% of r²SCAN+rVV10's value."}, {"quantity": "that top less the same reaction's on the clean face, each from its own reactants apart, in its own cell and at its own best site, which needn't be the same one", "eV": {"r²SCAN+rVV10": 0.45, "HSE06-D3(BJ)": 0.46, "optB88-vdW": 0.35, "rev-vdW-DF2": 0.34}, "agreement": "The slab's 4 methods with dispersion agree on the sign, and span 0.12 eV, or 27% of r²SCAN+rVV10's value."}, {"quantity": "reaction energy with all the products on the surface, from the layer and the gas apart", "eV": {"r²SCAN+rVV10": -0.62, "HSE06-D3(BJ)": -0.87, "optB88-vdW": -0.7, "rev-vdW-DF2": -0.49}, "agreement": "The slab's 4 methods with dispersion agree on the sign, and span 0.38 eV, or 61% of r²SCAN+rVV10's value."}, {"quantity": "reaction energy with its last product in the gas, from the layer and the gas apart", "eV": {"r²SCAN+rVV10": -0.45, "HSE06-D3(BJ)": -0.73, "optB88-vdW": -0.43, "rev-vdW-DF2": -0.31}, "agreement": "The slab's 4 methods with dispersion agree on the sign, and span 0.42 eV, or 93% of r²SCAN+rVV10's value."}], "states": [{"state": "the reaction's top", "energy_eV": -0.62, "lengths_Å": {"H111–Cl155": 1.4, "Ti154–O71": 1.96, "O50–H111": 1.47, "Ti154–Cl155": 3.27}, "height_of_its_Ti_above_the_undisturbed_layer's_highest_heavy_atom_Å": -1.6, "bonded_neighbours_Å": {"O50": "Ti55 1.81, Ti99 1.95", "O71": "Ti43 1.84, Ti154 1.96, Ti99 2.10", "H111": "Cl155 1.40", "Ti154": "O71 1.96, Cl156 2.18, Cl157 2.23, Cl158 2.25, S116 2.53", "Cl155": "H111 1.40, Ti99 2.78"}, "bader_charges_e": {"O50": -1.13, "O71": -1.22, "H111": 0.45, "Ti154": 2.08, "Cl155": -0.49}, "gap_eV": {"r²SCAN+rVV10": 1.67, "HSE06-D3(BJ)": 2.57}, "dipole_e_Å": 0.28}, {"state": "the products on the surface", "energy_eV": -0.62, "lengths_Å": {"H111–Cl155": 1.3, "Ti154–O71": 1.95, "O50–H111": 2.69, "Ti154–Cl155": 3.48}, "height_of_its_Ti_above_the_undisturbed_layer's_highest_heavy_atom_Å": -1.6, "bonded_neighbours_Å": {"O50": "Ti55 1.77, Ti99 1.87", "O71": "Ti43 1.85, Ti154 1.95, Ti99 2.08", "H111": "Cl155 1.30", "Ti154": "O71 1.95, Cl156 2.18, Cl157 2.23, Cl158 2.26, S116 2.50", "Cl155": "H111 1.30, Ti99 2.91"}, "bader_charges_e": {"O50": -1.09, "O71": -1.22, "H111": 0.35, "Ti154": 2.08, "Cl155": -0.34}, "gap_eV": {"r²SCAN+rVV10": 1.74, "HSE06-D3(BJ)": 2.63}, "dipole_e_Å": 0.33}, {"state": "the surface without what leaves", "energy_eV": -0.45, "lengths_Å": {"Ti154–O71": 1.84}, "height_of_its_Ti_above_the_undisturbed_layer's_highest_heavy_atom_Å": -1.8, "bonded_neighbours_Å": {"O50": "Ti55 1.78, Ti99 1.83", "O71": "Ti154 1.84, Ti43 1.85, Ti99 2.16", "Ti154": "O71 1.84, Cl156 2.23, Cl158 2.24, Cl157 2.45, S116 2.35"}, "bader_charges_e": {"O50": -1.06, "O71": -1.19, "Ti154": 2.06}, "gap_eV": {"r²SCAN+rVV10": 1.69, "HSE06-D3(BJ)": 2.59}, "dipole_e_Å": 0.48}], "positions_Å": {"the reaction's top": "Ti43 -2.94 6.44 14.41; O50 0.56 6.92 13.82; Ti55 1.50 7.27 12.32; O71 -1.72 6.94 15.69; Ti99 -0.13 8.19 15.13; H111 1.04 6.20 15.00; S116 -0.86 9.13 17.33; Ti154 -1.74 6.78 17.64; Cl155 1.20 6.10 16.39; Cl156 -3.75 7.38 18.26; Cl157 -0.38 6.71 19.40; Cl158 -1.98 4.55 17.46"}, "notes_on_the_results": {"doubts": ["Its saddle wasn't followed down to the reactants and the products."]}}, {"sort": "an attack at the S that anchors the inhibitor, with a ligand going to the face's Ti", "equation": "[C₄H₉S]* + TiCl₄ → Cl* + [C₄H₉S]TiCl₃"}], "not_searched": ["The clean face's reaction TiCl₄ → TiCl₃* + Cl* wasn't searched here."], "rates": {"celsius": [150, 250, 350], "gas_pressure_Pa": 10, "log10_collisions_with_a_site_per_second": [4.3, 4.2, 4.2], "the_whole_molecule": {"vibrations": "estimated", "entropy_of_adsorption_J_per_mol_K_at_250_C_and_1_bar": -175, "desorption": {"log10_prefactor_per_second_at_250_C": 17.1, "arrhenius_activation_energy_eV_at_250_C": {"r²SCAN+rVV10": 1.54, "rev-vdW-DF2": 1.26, "optB88-vdW": 1.45, "HSE06-D3(BJ)": 1.78}, "log10_rate_constant_per_second": {"r²SCAN+rVV10": [-1.3, 2.3, 4.6], "rev-vdW-DF2": [2.0, 4.9, 6.9], "optB88-vdW": [-0.2, 3.1, 5.4], "HSE06-D3(BJ)": [-4.0, 0.0, 2.8], "spread": [6.0, 4.9, 4.1]}}, "log10_share_of_sites_taken_if_it_did_not_react": {"r²SCAN+rVV10": [0.0, 0.0, -0.6], "rev-vdW-DF2": [0.0, -0.8, -2.7], "optB88-vdW": [0.0, 0.0, -1.2], "HSE06-D3(BJ)": [0.0, 0.0, 0.0], "spread": [0.0, 0.8, 2.7]}}, "reactions": [{"equation": "O–H* + TiCl₄ → O–TiCl₃* + HCl", "vibrations": "calculated and from the clean face and estimated", "over_its_transition_state_from_the_bound_molecule": {"log10_prefactor_per_second_at_250_C": 13.1, "arrhenius_activation_energy_eV_at_250_C": {"r²SCAN+rVV10": 0.9, "rev-vdW-DF2": 0.78, "optB88-vdW": 0.79, "HSE06-D3(BJ)": 0.92}, "log10_rate_constant_per_second": {"r²SCAN+rVV10": [2.4, 4.4, 5.8], "rev-vdW-DF2": [3.8, 5.5, 6.8], "optB88-vdW": [3.7, 5.5, 6.7], "HSE06-D3(BJ)": [2.2, 4.2, 5.7], "spread": [1.6, 1.3, 1.1]}}, "log10_reverse_rate_constant_per_second": {"r²SCAN+rVV10": ["at once", "at once", "at once"], "rev-vdW-DF2": ["at once", "at once", 13.0], "optB88-vdW": [12.9, 12.9, 12.9], "HSE06-D3(BJ)": ["at once", 13.0, 13.0]}, "desorption_of_its_by_product": "at once", "log10_chance_that_a_colliding_molecule_reacts_before_it_leaves": {"r²SCAN+rVV10": [0.0, 0.0, 0.0], "rev-vdW-DF2": [0.0, -0.1, -0.4], "optB88-vdW": [0.0, 0.0, 0.0], "HSE06-D3(BJ)": [0.0, 0.0, 0.0], "spread": [0.0, 0.1, 0.4]}, "log10_rate_per_site_per_second_if_it_were_the_only_reaction": {"r²SCAN+rVV10": [1.7, 3.8, 4.1], "rev-vdW-DF2": [3.4, 4.1, 3.8], "optB88-vdW": [3.4, 4.2, 4.2], "HSE06-D3(BJ)": [2.0, 3.9, 4.2], "spread": [1.7, 0.4, 0.4]}}, {"equation": "[C₄H₉S]* + TiCl₄ → Cl* + [C₄H₉S]TiCl₃, where the inhibitor's group is in square brackets", "note": "Its energy rises all the way to its products, with no transition state.", "vibrations": "estimated", "log10_rate_per_site_per_second_if_it_were_the_only_reaction": {"r²SCAN+rVV10": [-1.8, 2.3, 4.0], "rev-vdW-DF2": [1.7, 4.0, 4.1], "optB88-vdW": [-2.4, 1.7, 3.3], "HSE06-D3(BJ)": [-5.1, -0.8, 2.4], "spread": [6.8, 4.8, 1.7]}}]}}, "notes_on_the_results": {"doubts": ["This is one patch of 1.5 nm² of one glass, whose sites differ from each other and from other patches'. It has a hollow about 5 Å deep. In r²SCAN+rVV10 its three water molecules gain 1.35, 1.05 and 0.44 eV in turn, so the last is too weakly bound to stay even in moist air, and the second would probably desorb in a hot, dry reactor."]}, "run_times": ["annealing of the layer with the learned potential PET-MAD and D3(BJ), 2 runs (153 to 165 atoms): 494 to 611 s each on 16 vCPUs (AMD EPYC, Intel Xeon).", "search for the precursor's poses on the layer with the learned potential PET-MAD and D3(BJ), 2 runs (158 to 170 atoms): 674 to 704 s each on 16 vCPUs (Intel Xeon).", "search for the precursor's reaction in the layer with the learned potential PET-MAD and D3(BJ), 4 runs (158 to 170 atoms): 2,606 to 3,214 s each on 16 vCPUs (AMD EPYC, Intel Xeon).", "r²SCAN+rVV10 relaxation of a molecule in the DFT code, with the learned potential PET-MAD choosing the steps, 4 runs (2 to 18 atoms): 15 to 125 s each on 8 vCPUs (AMD EPYC, Intel Xeon).", "r²SCAN+rVV10 single point of a molecule in the DFT code, with a search for lower electronic states, 4 runs (2 to 18 atoms): 16 to 167 s each on 8 vCPUs (AMD EPYC, Intel Xeon).", "r²SCAN+rVV10 relaxation, with the learned potential PET-MAD choosing the steps, 27 runs (140 to 170 atoms): 38 to 582 s each on 16 vCPUs (AMD EPYC, Intel Xeon).", "anneals by molecular dynamics, and relaxations with a learned potential, and not DFT, 8 runs (158 to 170 atoms): 76 to 205 s each on one shared H100.", "r²SCAN+rVV10 single point, with a search for lower electronic states, 21 runs (140 to 170 atoms): 101 to 519 s each on 16 vCPUs (AMD EPYC, Intel Xeon).", "r²SCAN+rVV10 search for a saddle in the DFT code, with the learned potential PET-MAD choosing the steps, 5 runs (158 to 170 atoms): 81 to 237 s each on 16 vCPUs (AMD EPYC, Intel Xeon).", "r²SCAN+rVV10 held relaxation, with the learned potential PET-MAD choosing the steps, 4 runs (158 to 170 atoms): 55 to 65 s each on 16 vCPUs (AMD EPYC).", "rev-vdW-DF2 single point, with a search for lower electronic states, 7 runs (153 to 165 atoms): 63 to 183 s each on 16 vCPUs (AMD EPYC, Intel Xeon).", "optB88-vdW single point, with a search for lower electronic states, 7 runs (153 to 165 atoms): 63 to 92 s each on 16 vCPUs (AMD EPYC, Intel Xeon).", "HSE06-D3(BJ) single point, with a search for lower electronic states, 2 runs (153 to 165 atoms): 23 to 24 s each on one H200.", "ωB97M-V single point, with a search for lower electronic states (165 atoms): 58 s on one H200.", "rev-vdW-DF2 single point of a molecule in the DFT code, with a search for lower electronic states, 4 runs (2 to 18 atoms): 15 to 111 s each on 8 vCPUs (AMD EPYC, Intel Xeon).", "optB88-vdW single point of a molecule in the DFT code, with a search for lower electronic states, 4 runs (2 to 18 atoms): 11 to 108 s each on 8 vCPUs (AMD EPYC, Intel Xeon).", "HSE06-D3(BJ) single point of a molecule in the DFT code, with a search for lower electronic states, 2 runs (2 to 5 atoms): 14 to 22 s each on 8 vCPUs (AMD EPYC).", "ωB97M-V single point of a molecule in the DFT code, with a search for lower electronic states, 2 runs (2 to 5 atoms): 35 to 50 s each on 8 vCPUs (AMD EPYC).", "HSE06-D3(BJ) single point of a molecule in the DFT code, with a search for lower electronic states, 2 runs (18 atoms): 34 to 76 s each on 16 vCPUs (AMD EPYC, Intel Xeon).", "ωB97M-V single point of a molecule in the DFT code, with a search for lower electronic states (18 atoms): 89 s on 16 vCPUs (AMD EPYC).", "rev-vdW-DF2 single points on 7 structures in the DFT code, with a search for lower electronic states, 2 runs (158 to 170 atoms): 653 to 1,300 s each on 16 vCPUs (AMD EPYC, Intel Xeon).", "optB88-vdW single points on 7 structures in the DFT code, with a search for lower electronic states, 2 runs (158 to 170 atoms): 582 to 623 s each on 16 vCPUs (Intel Xeon).", "HSE06-D3(BJ) single points on 7 structures in the DFT code, with a search for lower electronic states, 2 runs (158 to 170 atoms): 4,535 to 7,752 s each on 16 vCPUs (AMD EPYC, Intel Xeon).", "ωB97M-V single points on 7 structures in the DFT code, with a search for lower electronic states (170 atoms): 29,022 s on 16 vCPUs (Intel Xeon).", "r²SCAN+rVV10 force constants by finite differences in the DFT code, 4 runs (153 to 170 atoms): 289 to 1,866 s each on 16 vCPUs (AMD EPYC, Intel Xeon).", "r²SCAN+rVV10 force constants by finite differences in the DFT code (5 atoms): 97 s on 8 vCPUs (AMD EPYC).", "HSE06-D3(BJ) single point, with a search for lower electronic states, 5 runs (153 to 158 atoms): 448 to 1,550 s each on 16 vCPUs (AMD EPYC, Intel Xeon)."]}